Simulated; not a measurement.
{"property": "XPS core-level shifts at a defect", "host": "Hf₀.₅Zr₀.₅O₂ in hafnia's polar orthorhombic form, with Hf and Zr in alternate (001) planes", "formula": "HfZrO4", "space_group": "Pc", "defect": "Au on a site of Hf", "symbol": "Au_Hf(-1)", "charge": -1, "series": ["Core-level shifts of Au in Hf₀.₅Zr₀.₅O₂ in hafnia's polar orthorhombic form, with Hf and Zr in alternate (001) planes", "Core-level shifts of the host's atoms around a guest on a site of Hf in Hf₀.₅Zr₀.₅O₂ in hafnia's polar orthorhombic form, with Hf and Zr in alternate (001) planes"], "method": "Every value is calculated by DFT, and not measured, in the plane-wave PAW program VASP 6.6.1. The cell has 144 sites, on a lattice from r²SCAN in our DFT code, with one mean-value k-point, a cutoff of 410 eV and the PAW files Au, Hf_sv_GW, O and Zr_sv. The start is the lowest state of this charge in an earlier search of many sites, shapes and spins, in r²SCAN and HSE06. Its relaxation is in the meta-GGA r²SCAN, as a closed shell. That state's bonds, charges and core levels are used to choose at most three atoms, within 5.5 Å of the defect. On that structure, r²SCAN, the screened hybrid HSE06 and the GGA PBEsol give each one's binding energy as the difference of two total energies (ΔSCF), without and with a whole core hole. Its electron leaves the cell, the valence electrons relax, and the atoms and the other core electrons are held. The hole has no spin, and there is no spin–orbit coupling. Such an energy holds a constant of the PAW file, so only its shift is given, from a reference in the same supercell. Our own code aligns each cell with the perfect one by its far atoms' core levels, and takes out the potential of a charged defect's images, as Kumagai and Oba's point charges (Phys. Rev. B 89, 195205) in the crystal's calculated static permittivity. Bader charges are from critic2, with the smooth valence density summed in the whole density's basins, so they can differ from all-electron ones. The warm-ups start from neutral atoms' density, which in a charged cell draws a harmless warning from VASP's mixer (BRMIX).", "definitions": "A positive shift is to a higher binding energy. It's that between two peaks of one sample, with one Fermi level, in the limit of few defects. A defect that moves the Fermi level also moves all the peaks together, which isn't counted. A charged defect's own potential is counted, with no screening by free carriers or by a nearby defect of the other sign. The initial-state part is from the Kohn–Sham core level in the ground state, and the screening part is the rest, which is negative where the electrons screen the hole better than at the reference. The final state is the one that an SCF with a closed shell reached, and there are no satellites, widths or intensities. Few atoms lie beside a dilute defect, so a shift doesn't show that its peak could be seen. A small v is a vacancy.", "lab_check": "This method missed its lab check, whose mark was a mean miss of 25%. On 36 shifts of a host's atom with one or two known bonds changed, r²SCAN's mean miss was 0.63 eV, or 56% of the measured shifts' mean size (59% in HSE06 and 52% in PBEsol). Of the 34 that were measured at 0.3 eV or more, it gave 33 the right sign and 1 almost no shift, but it gave the smaller shift of Si–H in silicon the wrong sign. All are lines of O, C, Si, Ge or As, so no metal's line was checked, and none was measured at a lone defect in a bulk crystal. They are of the same bond at a surface, at an interface or in a film, where its strain, screening and charge differ. Our shift was too large in 13 of the 14 where our defect was charged (mostly O–H), and too small in 15 of the 22 where it was neutral. On 6 shifts between two forms of a guest, mostly in heavily doped or implanted samples, r²SCAN's mean miss was 2.55 eV (89%), with every sign right. Most of that miss is from two shifts in SiO₂ between forms of opposite charge, which it made about 2.5 times too large.", "known_error": "In our tests in r²SCAN, a cell about twice as large moved 35 shifts at 16 charged defects by a mean 0.02 eV (1.5% of their mean size) and at most 0.08, and 12 shifts at 6 neutral ones by a mean 0.04 eV (6%) and at most 0.15, at a deep defect in silicon. A cutoff of 600 eV with harder PAW files for the light elements moved 20 shifts by a mean 0.01 eV (0.7%). Like atoms' core levels in the perfect cells differ by up to 0.04 eV, and mostly by under 0.01, so a shift of under 0.1 eV means little. Searching 47 defects again, with three times the random moves, found a state that was over 0.1 eV lower at 5 of their 154 stable charges (3%), all in oxides.", "notes": ["Au's PAW file holds its 5s and 5p shells frozen. It wasn't tested, but in our tests on gas molecules such files made W's and Pt's 4f shifts 31 and 4% larger than all-electron ΔSCF's in PySCF.", "In our tests on a few gas molecules, this PAW file for Hf, with its frozen core, made Hf 4f shifts from the HfO₂ molecule's line about 0.3 eV (19%) larger than all-electron ΔSCF's in PySCF."], "lines": [{"line": "Au 4f", "atom": "Au1", "which": "the defect's own Au", "neighbours_in_r²SCAN": "4 O at 2.00 to 2.08 Å", "Bader_charge_in_r²SCAN_e": 1.17, "against": "the line of Au_Hf(-3) in the same crystal", "shift_eV": {"r²SCAN": 2.35, "HSE06": 2.79, "PBEsol": 2.14}, "agreement_between_methods": "The three methods agree on the sign. They span 0.65 eV, or 27% of their mean size.", "parts_in_r²SCAN_eV": {"initial_state": 2.82, "screening": -0.47}, "alignment_and_images_included_in_r²SCAN_eV": 0.26, "reference_sites_in_r²SCAN": [{"neighbours": "4 O at 2.02 to 2.61 Å and 1 Zr at 2.84 Å", "Bader_charge_e": 0.44}]}, {"line": "O 1s", "atom": "O2", "which": "the O whose bonds the defect changes most, or one of several such, which is on or near a site of its own, 2.0 Å from the nearest part of the defect", "neighbours_in_r²SCAN": "1 Au at 2.00 Å, 1 Hf at 2.14 Å and 1 Zr at 2.18 Å", "Bader_charge_in_r²SCAN_e": -1.13, "against": "the line of O on the same kind of site in the perfect crystal", "shift_eV": {"r²SCAN": 0.1, "HSE06": 0.13, "PBEsol": 0.13}, "shift_from_the_mean_line_of_all_its_sites_eV": {"r²SCAN": -0.12, "HSE06": -0.11, "PBEsol": -0.09}, "agreement_between_methods": "The three methods don't settle the sign, as at least one is within 0.1 eV of zero. They span 0.03 eV, or 25% of their mean size.", "parts_in_r²SCAN_eV": {"initial_state": 0.55, "screening": -0.45}, "alignment_and_images_included_in_r²SCAN_eV": -0.16, "reference_sites_in_r²SCAN": [{"share": 0.25, "neighbours": "2 Hf at 2.12 to 2.24 Å and 2 Zr at 2.15 to 2.26 Å", "Bader_charge_e": -1.34, "shift_from_the_mean_eV": 0.21}, {"share": 0.25, "neighbours": "2 Hf at 2.13 to 2.25 Å and 2 Zr at 2.13 to 2.26 Å", "Bader_charge_e": -1.34, "shift_from_the_mean_eV": 0.23}, {"is_this_atom's": true, "share": 0.25, "neighbours": "2 Hf at 2.04 to 2.13 Å and 1 Zr at 2.17 Å", "Bader_charge_e": -1.32, "shift_from_the_mean_eV": -0.22}, {"share": 0.25, "neighbours": "2 Zr at 2.04 to 2.16 Å and 1 Hf at 2.13 Å", "Bader_charge_e": -1.32, "shift_from_the_mean_eV": -0.22}]}, {"line": "Hf 4f", "atom": "Hf18", "which": "the Hf whose bonds the defect changes most, or one of several such, which is on or near a site of its own, 4.8 Å from the nearest part of the defect", "neighbours_in_r²SCAN": "8 O at 2.03 to 2.48 Å", "Bader_charge_in_r²SCAN_e": 2.66, "against": "the line of Hf in the perfect crystal", "shift_eV": {"r²SCAN": -0.13, "HSE06": -0.14, "PBEsol": -0.14}, "agreement_between_methods": "The three methods agree on the sign. They span 0.01 eV, or 7% of their mean size.", "parts_in_r²SCAN_eV": {"initial_state": -0.08, "screening": -0.05}, "alignment_and_images_included_in_r²SCAN_eV": -0.14, "reference_sites_in_r²SCAN": [{"neighbours": "7 O at 2.04 to 2.25 Å", "Bader_charge_e": 2.66}]}], "structure_in_r²SCAN": {"shape": "One Au lies on a 7-fold site of Hf, with 4 O at 2.00 to 2.08 Å. Of the host's other atoms, these have drawn together: O–Hf from 3.44 to 2.48 Å.", "largest_force_eV_per_Å": 0.02, "triplet_above_the_closed_shell_at_this_structure_and_k_point_eV": 2.02, "nearest_and_most_shifted_atoms": {"columns": "atom, x, y and z (Å from the defect's middle), Bader charge (e), and initial-state shift (eV; Au 4f, Hf 4f, O 1s and Zr 3d) from its own site in the perfect crystal, or for one of the defect's own atoms from its reference", "rows": ["Au1 0.000 0.000 0.000 +1.17 +2.82", "O2 -0.995 -1.497 -0.879 -1.13 +0.55", "O3 1.618 -0.820 -0.892 -1.14 +0.75", "O4 1.125 1.413 1.009 -1.18 +0.62", "O5 -1.487 1.065 0.982 -1.17 +0.39", "O6 0.360 -0.689 2.487 -1.28 -0.44", "O7 1.200 1.772 -1.598 -1.30 -0.73", "O8 -1.822 1.328 -1.579 -1.27 -0.61", "O9 -2.207 -1.555 1.686 -1.32 -0.04", "Zr10 2.242 0.156 2.440 +2.65 -0.18", "Zr11 -0.427 2.478 2.296 +2.67 -0.04", "Zr12 2.200 0.235 -2.745 +2.67 -0.06", "Zr13 -0.457 -2.510 2.460 +2.65 -0.24", "O14 0.438 -0.791 -3.466 -1.32 -0.13", "Hf15 2.571 2.514 -0.227 +2.65 -0.22", "Hf16 2.546 -2.544 -0.204 +2.64 +0.00", "Hf17 -2.745 2.527 -0.222 +2.65 -0.32", "Hf18 -0.050 0.138 4.791 +2.66 -0.08"]}, "references": {"Au_Hf(-3)": "One Au lies between the sites, with 4 O at 2.02 to 2.61 Å and 1 Zr at 2.84 Å. A 7-fold site of Hf is empty, 1.06 Å from the Au. Of the host's other atoms, these have drawn together: O–Hf from 3.44 to 2.83 Å and Zr–O from 3.23 to 2.50 Å."}, "primitive_cell_Å": ["0.0000 5.0511 0.0000", "-0.0077 0.0000 5.0781", "5.2654 0.0000 -0.0080"], "supercell_matrix": [[-2, 1, -1], [1, -2, -1], [-1, -2, 1]], "nearest_image_Å": 12.5}, "run_times": ["r²SCAN relaxation in VASP, with core levels and a triplet's single point, 2 runs (144 atoms): 1,182 to 1,477 s each on 16 vCPUs (AMD EPYC, Intel Xeon).", "r²SCAN relaxation of the perfect cell in VASP, with core levels (144 atoms): 748 s on 16 vCPUs (AMD EPYC).", "r²SCAN single point in VASP, and its Bader charges in critic2, 3 runs (144 atoms): 183 to 243 s each on 16 vCPUs (AMD EPYC, Intel Xeon).", "r²SCAN single points without a core hole and with each, in VASP, from a semilocal warm-up, 4 runs (144 atoms): 425 to 1,071 s each on 16 vCPUs (AMD EPYC, Intel Xeon).", "HSE06 single point without a core hole, in VASP, from a semilocal warm-up, 3 runs (144 atoms): 1,229 to 1,626 s each on 16 vCPUs (AMD EPYC).", "HSE06 single point with a core hole, in VASP, from a semilocal warm-up, 9 runs (144 atoms): 953 to 1,853 s each on 16 vCPUs (AMD EPYC, Intel Xeon).", "PBEsol single points without a core hole and with each, in VASP, from a semilocal warm-up, 4 runs (144 atoms): 208 to 857 s each on 16 vCPUs (AMD EPYC).", "PBEsol single point without a core hole, in VASP, from a semilocal warm-up (144 atoms): 122 s on 16 vCPUs (AMD EPYC)."]}